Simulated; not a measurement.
{"formula": "BaTi2F11", "space_group": "Ima2", "property": "Bader charges", "method": {"name": "r²SCAN, with Bader's analysis of the density", "program": "our DFT code", "known_error": "In our tests on over 100 crystals, our DFT code's and VASP's mean charges of an element differed by 0.01 e in the median, and by about 0.3 e at most, in perchlorates, where our DFT code's match a calculation with all the electrons."}, "notes": ["Sites are numbered by element in the order of the structure's list, and are given only where an element's atoms differ by 0.05 e or more.", "A Bader charge is not an oxidation state: in a salt it's usually smaller, and in an alloy it also counts how the atoms share the space.", "Our own script averages the atoms' charges, and gives any maximum of the density on a bond between two like atoms of a non-metal or metalloid to those atoms.", "The remaining notes are on the crystal's structure and ground state.", "Where the moments lie on non-metals, the gap in r²SCAN can be far narrower than a hybrid functional's.", "r²SCAN can choose the wrong magnetic order, or give one to a crystal that really has none."], "caution": "The crystal's structure or ground state is in some doubt; see the notes after the results.", "structure": {"cell": {"a": 11.395, "b": 7.898, "c": 10.903}, "sites": [["Ba", "4a", 0, 0, 0], ["Ti", "4b", 0.25, 0.1777, 0.2811], ["Ti", "4b", 0.25, 0.6988, 0.2274], ["F", "4b", 0.25, 0.0557, 0.7336], ["F", "4b", 0.25, 0.5471, 0.0748], ["F", "4b", 0.25, 0.5482, 0.8175], ["F", "8c", 0.1368, 0.1653, 0.1614], ["F", "8c", 0.1373, 0.2421, 0.8878], ["F", "8c", 0.1363, 0.6698, 0.346], ["F", "8c", 0.1363, 0.6926, 0.6374]], "relaxed_in": "r²SCAN", "starting_structure": "a calculated one from the Alexandria database"}, "values": {"mean_charges_e": {"Ba": 1.8, "Ti": 2.54, "F": -0.63}, "charges_of_unlike_sites_e": {"F1": -0.49, "F2": -0.26, "F3": -0.66, "F4": -0.69, "F5": -0.68, "F6": -0.68, "F7": -0.68}, "mean_basin_volumes_Å3": {"Ba": 24.9, "Ti": 6.7, "F": 15.6}}, "ground_state": {"method": "r²SCAN", "program": "our DFT code", "energy_above_hull_meV_per_atom": 84, "magnetic_order": "ferromagnetic", "kind_of_order_is_decided_in_this_method": false}, "notes_on_the_results": {"notes": ["The basins leave out 14% of the cell, where the density is under 0.001 electrons per bohr³.", "The remaining notes are on the crystal's structure and ground state.", "The magnetic order is undecided, since the lowest states are too close to rank with confidence."]}, "run_times": {"this_property": ["Our DFT code, r²SCAN single point with Bader charges (28 atoms, 96 k-points, spin-polarised): 77 s on 16 vCPUs (AMD EPYC)."]}}